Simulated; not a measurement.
{"formula": "Mn5Al8", "space_group": "R3m", "property": "surface energy and work function", "of": {"face": "(1 0 -1 1)", "terminations": ["Al, with Mn2Al at 1.23 Å beneath it as cut", "2 Al, with 3 Al at 0.31 Å beneath it as cut"]}, "method": {"name": "r²SCAN on a slab", "program": "dft", "known_error": "In our r²SCAN tests on four faces of Fe and Ni, work functions were 0.25 to 1.0 eV too low, and Fe's mean surface energy matched measurement; other magnets' are untested."}, "notes": ["The slab was started in the crystal's magnetic order, and no other was tried at the face.", "The surface stress is rough: in our test on one face of a metal, it went from 0.8 to 1.9 N/m with the mesh and the thickness.", "The moments are sizes, for each element's outermost atoms, however deep those lie. Each is within a sphere whose radius is about 0.4 of its atom's shortest bond, so a change in that bond at the face changes the value by that alone.", "The cut breaks 35.8 Al–Al (2.68 to 3.19 Å) and 15.4 Mn–Al (2.56 to 2.78 Å) bonds per nm², for the two new faces together.", "The slab's two sides differ, so its energy and stress are their means, and any pair of numbers is in the order of the terminations.", "The slab is bare and stoichiometric. A learned potential (PET-OMat) chose its cut and starting positions, from which r²SCAN relaxed it, with its middle held. A reconstruction may have been missed, and no other thickness was tried.", "The remaining notes are on the crystal's structure and ground state.", "A real form can lie above another if it is made at high pressure or temperature. DFT can also misrank two forms, as r²SCAN puts rutile above anatase, and hcp Co above bcc.", "r²SCAN can give a metal moments that are too large, or that the real one lacks, and can choose the wrong order.", "r²SCAN's large moments on Mn made several metals' volumes over 5% too large in our tests."], "caution": "The crystal's structure or ground state is in some doubt; see the notes after the results.", "structure": {"cell": {"a": 12.851, "c": 7.891}, "sites": [["Mn", "3a", 0, 0, 0], ["Mn", "9b", 0.0784, 0.9216, 0.77], ["Mn", "9b", 0.1162, 0.8838, 0.1019], ["Mn", "9b", 0.2153, 0.7847, 0.6256], ["Al", "3a", 0, 0, 0.536], ["Al", "9b", 0.1175, 0.8825, 0.4488], ["Al", "9b", 0.2152, 0.7848, 0.2704], ["Al", "9b", 0.2613, 0.7387, 0.9252], ["Al", "18c", 0.0009, 0.3766, 0.5301]], "relaxed_in": "r²SCAN", "starting_structure": "a calculated one from the Materials Project", "slab": {"atoms": 52, "thickness_A": 12.8, "surface_cell": {"a": 7.84, "b": 7.93, "gamma": 109.7}}}, "values": {"mean_surface_energy_J_per_m2": 1.35, "work_function_eV": [4.32, 4.36], "mean_tensile_surface_stress_averaged_over_directions_N_per_m": 1.8, "outer_atoms_move_out_from_slab_middle_A": [{"Al": 0.06}, {"Al": -0.14}], "moment_within_spheres_of_topmost_atoms_μB": [{"Mn": 3.72}, {"Mn": 3.51}], "their_moment_within_spheres_in_the_crystal_μB": [{"Mn": 2.75}, {"Mn": 3.29}]}, "ground_state": {"method": "r²SCAN", "program": "dft", "energy_above_hull_meV_per_atom": 107, "magnetic_order": "ferrimagnetic"}, "notes_on_the_results": {"notes": ["Another cut of this face gives 1.37 J/m², as the mean of its two sides.", "The remaining notes are on the crystal's structure and ground state.", "Another structure of this formula, one built by analogy with a form of Fe₅Al₈, in space group I-43m, lies 95 meV per atom below the crystal.", "A non-collinear magnetic order, of which none was calculated, is likely to be lower.", "In its magnetic order, a distortion strains the crystal by up to 0.8% and shifts atoms by up to 0.05 Å, which is averaged out in the structure that is given."]}, "run_times": {"this_property": ["The learned potential PET-OMat, first guess at the structure, which DFT may not use (26 atoms): 8 s on 4 vCPUs (Intel Xeon).", "The learned potential PET-OMat, screening and relaxations of candidate slabs, 4 runs: from 49 s (at most 96 atoms, 1 face) to 3.6 min (at most 183 atoms, 6 faces) on 16 vCPUs (AMD EPYC), summing to 8.1 min.", "r²SCAN relaxation in a fixed cell, 5 runs (spin-polarised, cell with vacuum): from 21 min (52 atoms, 25 k-points, 7 steps) to 60 min (78 atoms, 16 k-points, 6 steps) on 16 vCPUs (AMD EPYC), summing to 3.1 h.", "r²SCAN single point, 6 runs (spin-polarised): from 5.8 min (26 atoms, 539 k-points) to 15 min (52 atoms, 49 k-points, cell with vacuum) on 16 vCPUs (AMD EPYC), summing to 59 min.", "r²SCAN single point, 2 runs (78 atoms, 36 k-points, spin-polarised, cell with vacuum): 17 min each on 32 vCPUs (AMD EPYC).", "Together these used 86 vCPU-hours.", "These runs were for 5 cuts of its faces together."]}}